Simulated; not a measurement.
{"formula": "LaIrAuSn2", "space_group": "P2_1/m", "property": "electric field gradients and quadrupole couplings", "method": {"name": "r²SCAN", "program": "dft", "known_error": "These runs use's own PAW data, which differ from the ground state's."}, "notes": ["The gradients are for atoms at rest. Vzz is the tensor's principal value of largest size. A coupling is the size of eQVzz/h, for the isotope's tabulated quadrupole moment Q (Stone, IAEA, INDC(NDS)-0833, 2021). A site's number counts its element's sites in the structure's order.", "Spin–orbit coupling is left out, which can move the gradients at and beside Ir, Au and Sn. In our tests it moved some heavy elements' by next to nothing, and Bi's in Bi₂Se₃ by over half."], "caution": "Some of these results are doubtful; see the notes after them.", "structure": {"cell": {"a": 4.653, "b": 4.624, "c": 10.762, "beta": 90.7}, "sites": [["La", "2e", 0.2342, 0.25, 0.2536], ["Ir", "2e", 0.2506, 0.25, 0.6216], ["Au", "2e", 0.7824, 0.25, -0.0007], ["Sn", "2e", 0.2803, 0.25, 0.8597], ["Sn", "2e", 0.7476, 0.25, 0.5009]], "relaxed_in": "r²SCAN", "starting_structure": "a calculated one from the Open Quantum Materials Database"}, "values": {"sites": {"La": {"Vzz_1e21_V_per_m2": 5.94, "asymmetry": 0.05, "isotope": "139La", "quadrupole_coupling_size_MHz": 29.6, "highest_NQR_line_MHz": 6.34}, "Ir": {"Vzz_1e21_V_per_m2": null}, "Au": {"Vzz_1e21_V_per_m2": -6.59, "asymmetry": 0.23, "Vzz_axis": "at 53° to its shortest bond (to Sn)", "isotope": "197Au", "quadrupole_coupling_size_MHz": 87.2, "highest_NQR_line_MHz": 44.0}, "Sn1": {"Vzz_1e21_V_per_m2": -5.29, "asymmetry": 0.08}, "Sn2": {"Vzz_1e21_V_per_m2": -4.63, "asymmetry": 0.12}}}, "ground_state": {"method": "r²SCAN", "program": "dft", "energy_above_hull_meV_per_atom": 0, "magnetic_order": "none"}, "notes_on_the_results": {"notes": ["In 10²¹ V/m², Vzz comes out as +0.87 (asymmetry 0.31) at Ir. That isn't given as a value, since it changes much with the k-points.", "By Löwdin's projections in the DFT code, Au's d orbitals hold 9.65 electrons, and dxy + dx²−y² − (dxz + dyz)/2 − dz² is +0.02, with z along the axis of Vzz. These counts move charge from anions to cations, so they compare only between sites with like neighbours, and to about 0.03 electron. A positive imbalance makes Vzz more positive, but uneven p orbitals, which aren't counted, often outweigh it.", "The gradient at Au is less sure than the known error says. Those of linear gold(I) were 11 to 38% too small, and those of square-planar gold(III) up to 1.9 mm/s off, most of all where the measured one is near zero.", "At La, Sn1 and Sn2, a coarser mesh of k-points may change the gradient by up to a quarter, or by 0.04 × 10²¹ V/m² where it is small."]}, "run_times": {"this_property": ["r²SCAN single point with electric field gradients (10 atoms, 1,690 k-points): 49 s on 16 vCPUs (Intel Xeon).", "r²SCAN single point with electric field gradients on a coarser k-mesh as a check (10 atoms, 784 k-points): 1.9 min on 4 vCPUs (Intel Xeon).", "r²SCAN single point (10 atoms, 384 k-points): 14 s on 16 vCPUs (AMD EPYC).", "Together these used 25 vCPU-minutes."]}}